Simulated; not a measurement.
{"formula": "MnRuAs2", "space_group": "Pmn2_1", "property": "electric field gradients and quadrupole couplings", "method": {"name": "r²SCAN", "program": "dft", "known_error": "In our tests on 74 crystals, none a known magnet or with a U, 83 quadrupole couplings lay typically 10% from the measured ones, but small ones can be far off, and in four salts with nearly degenerate d orbitals Fe's Mössbauer splittings were mostly 1.6 to 3 times too large."}, "notes": ["The gradients are for atoms at rest. Vzz is the tensor's principal value of largest size. A coupling is the size of eQVzz/h, for the isotope's tabulated quadrupole moment Q (Stone, IAEA, INDC(NDS)-0833, 2021). A site's number counts its element's sites in the structure's order.", "The gradients are those of the magnetic state, whose order, uneven filling of the orbitals or slight distortion can give a site a gradient or an asymmetry that the structure's symmetry forbids. Where it makes a site's atoms differ, the largest is given. An NQR line leaves out the hyperfine field of that order, which would split it.", "The remaining notes are on the crystal's structure and ground state.", "r²SCAN can give a metal moments that are too large, or that the real one lacks, and can choose the wrong order."], "caution": "Some of these results are doubtful; see the notes after them.", "structure": {"cell": {"a": 3.698, "b": 5.541, "c": 6.134}, "sites": [["Mn", "2a", 0, 0.238, 0], ["Ru", "2a", 0, 0.7515, 0.1024], ["As", "2a", 0, 0.0651, 0.3881], ["As", "2a", 0, 0.544, 0.7154]], "relaxed_in": "r²SCAN", "starting_structure": "a calculated one, made by putting other elements into a structure from the Materials Project or the Crystallography Open Database and relaxing it with the learned potential PET-OMat"}, "values": {"sites": {"Mn": {"Vzz_1e21_V_per_m2": -3.01, "asymmetry": 0.68, "isotope": "55Mn", "quadrupole_coupling_size_MHz": 24.0, "highest_NQR_line_MHz": 6.7}, "Ru": {"Vzz_1e21_V_per_m2": 1.88, "asymmetry": 0.61, "isotope": "101Ru", "quadrupole_coupling_size_MHz": 21.0, "highest_NQR_line_MHz": 5.91}, "As1": {"Vzz_1e21_V_per_m2": 6.79, "asymmetry": 0.64, "Vzz_axis": "at 77° to its shortest bond (to Ru)", "isotope": "75As", "quadrupole_coupling_size_MHz": 51.0, "highest_NQR_line_MHz": 27.2}, "As2": {"Vzz_1e21_V_per_m2": 10.1, "asymmetry": 0.93, "Vzz_axis": "at 86° to its shortest bond (to Mn)", "isotope": "75As", "quadrupole_coupling_size_MHz": 76.3, "highest_NQR_line_MHz": 43.3}}}, "ground_state": {"method": "r²SCAN", "program": "dft", "energy_above_hull_meV_per_atom": 54, "magnetic_order": "ferromagnetic"}, "notes_on_the_results": {"notes": ["By Löwdin's projections, As1's p orbital along the axis of Vzz holds 1.17 electrons, and the two across it 1.21 each on average; As2's p orbital along the axis of Vzz holds 1.11 electrons, and the two across it 1.28 each on average. These counts move charge from anions to cations, so they compare only between sites with like neighbours, and to about 0.03 electron. In our tests an imbalance of under 0.2 electron followed the gradient poorly.", "At Mn and Ru, a coarser mesh of k-points may change the gradient by up to a quarter, or by 0.04 × 10²¹ V/m² where it is small.", "Where the asymmetry is near 1, Vzz's sign and axis say little."]}, "run_times": {"this_property": ["r²SCAN single point with electric field gradients, 2 runs (8 atoms, spin-polarised): 73 s (1,584 k-points) and 2.7 min (3,168 k-points) on 16 vCPUs (AMD EPYC).", "r²SCAN single point (8 atoms, 700 k-points, spin-polarised): 50 s on 16 vCPUs (AMD EPYC).", "Together these used 76 vCPU-minutes."]}}